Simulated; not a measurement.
{"formula": "Ca3Ni2", "space_group": "Cmmm", "property": "orbital make-up of the electronic states", "method": {"name": "r²SCAN, with Löwdin's projections of the states", "program": "our DFT code", "known_error": "In our tests on 61 crystals, our DFT code and VASP agreed within 0.05 eV on a centre and 1 point on a share nine times in ten, but another choice of orbitals often changes a share by 10 to 60% of itself, and typically moves a centre by 0.1 eV, or by 0.3 for an early metal's d and 0.7 for a metal's p."}, "notes": ["Our DFT code projects the states on free atoms' orbitals, made orthogonal by Löwdin's method, and our own script averages over energy, so counts and shares are approximate.", "A shell's centre is the mean energy of the middle 80% of its filled states, over all its element's atoms, and its marks are the means around their 10% and 90% points. Its count includes its share of the bonds, so a formally empty shell has one too.", "Energies are from the Fermi level, and states are counted down to −12 eV. A shell may have gaps between its marks, so its centre is a mean and needn't be a level. Weight in a distant band can pull a mark far out, and the centre too.", "Densities of states are of both spins, and are converged to about 5%, except beside narrow peaks and in dips. Those at the Fermi level are averaged over about 0.1 eV, so beside a steep edge they take in its tail.", "The rest of the states lies in shells that aren't named, such as most elements' outer s, or in no orbital, as between the atoms. Most metals' empty p shells aren't projected on, so their neighbours' counts and shares take in part of that weight.", "The empty d shell of Ca is projected on for the shares, and not for the counts.", "The d shell of Ca is wide enough to take in part of the neighbours' states, so its weight at the Fermi level can be too high."], "caution": "The crystal's structure or ground state is in some doubt; see the notes after the results.", "structure": {"cell": {"a": 4.026, "b": 15.036, "c": 4.217}, "sites": [["Ca", "2a", 0, 0, 0], ["Ca", "4j", 0, 0.3446, 0.5], ["Ni", "4i", 0, 0.2136, 0]], "relaxed_in": "r²SCAN", "starting_structure": "a calculated one from the Alexandria database"}, "values": {"filled_shells": {"Ni 3d": {"electrons_per_atom": 9.1, "centre_eV": -1.58, "lower_mark_eV": -2.5, "upper_mark_eV": -0.6}}, "states_at_the_fermi_level_per_eV_per_atom": 0.61, "mean_states_per_eV_per_atom_in_ranges_from_the_fermi_level": {"−1.5 to 0 eV": 1.49, "−0.3 to 0 eV": 0.72, "0 to 0.3 eV": 0.59, "0 to 1.5 eV": 0.78}, "shares_at_the_fermi_level_percent": {"Ca 3d": 38, "Ni 3d": 35, "the rest": 27}, "states_at_the_fermi_level_per_eV_per_atom_of_its_element": {"Ca 3d": 0.38, "Ni 3d": 0.54}}, "ground_state": {"method": "r²SCAN", "program": "our DFT code", "energy_above_hull_meV_per_atom": 54, "magnetic_order": "antiferromagnetic", "kind_of_order_is_decided_in_this_method": false}, "notes_on_the_results": {"notes": ["Within 1.5 eV of the Fermi level the density of states, per eV and atom and averaged over about 0.1 eV, is highest (2.16) at −1.10 eV. It stays above half of that from −2.63 to −0.38 eV, which reaches beyond those 1.5 eV. Within 1.5 eV of the Fermi level it is lowest (0.52) at +0.10 eV.", "The remaining notes are on the crystal's structure and ground state.", "The crystal lies 54 meV per atom above another structure of this formula, one from our own calculations in space group C2/m.", "The magnetic order is undecided, since the lowest states are too close to rank with confidence. Only some starts reach its moments, and DFT often gives such a metal moments that the real one lacks, so this one's may not be real."]}, "run_times": {"this_property": ["Our DFT code, r²SCAN single point with density of states, 2 runs (10 atoms, 9×9×9 k-mesh, 17×17×17 k-mesh for the density of states, spin-polarised): 2.0 min each on 16 vCPUs (AMD EPYC).", "Of these, the runs added for the analysis of the shells (methods run: r²SCAN) used 31 vCPU-minutes.", "Of these, the runs added for the analysis of the Fermi level (methods run: r²SCAN) used 33 vCPU-minutes.", "A calculation may also rest on runs that weren't added for it."]}}